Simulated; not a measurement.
{"formula": "C8H16Cl2N2OPtS", "space_group": "P-1", "property": "orbital make-up of the electronic states", "method": {"name": "r²SCAN+rVV10, with Löwdin's projections of the states", "program": "our DFT code", "known_error": "In our tests on 61 crystals, our DFT code and VASP agreed within 0.05 eV on a centre and 1 point on a share nine times in ten, but another choice of orbitals often changes a share by 10 to 60% of itself, and typically moves a centre by 0.1 eV, or by 0.3 for an early metal's d and 0.7 for a metal's p."}, "notes": ["Our DFT code projects the states on free atoms' orbitals, made orthogonal by Löwdin's method, and our own script averages over energy, so counts and shares are approximate.", "A shell's centre is the mean energy of the middle 80% of its filled states, over all its element's atoms, and its marks are the means around their 10% and 90% points. Its count includes its share of the bonds, so a formally empty shell has one too.", "What a shell has below the lowest energy that is counted, as in the 2s bands of N, O and F, is left out, so its count can be short.", "Energies are from the valence-band top, and states are counted down to −12 eV. A shell may have gaps between its marks, so its centre is a mean and needn't be a level. Weight in a distant band can pull a mark far out, and the centre too.", "The shares of the highest filled and the lowest empty state are means over any states that are degenerate with them. Those within 0.3 eV can differ, since a flatter band nearby can outweigh that state.", "The rest of the states lies in shells that aren't named, such as most elements' outer s, or in no orbital, as between the atoms. Most metals' empty p shells aren't projected on, so their neighbours' counts and shares take in part of that weight.", "These states are calculated without spin–orbit coupling, which would split Pt 5d.", "The remaining notes are on the crystal's structure and ground state.", "In a crystal of molecules, the gap in r²SCAN+rVV10 was typically 35 to 45% narrower than by G₀W₀ in our tests."], "values": {"filled_shells": {"N 2p": {"electrons_per_atom": 3.5, "centre_eV": -5.19, "lower_mark_eV": -9.3, "upper_mark_eV": -0.7}, "H 1s": {"electrons_per_atom": 0.7, "centre_eV": -5.46, "lower_mark_eV": -9.7, "upper_mark_eV": -2.6}, "Pt 5d": {"electrons_per_atom": 8.5, "centre_eV": -2.38, "lower_mark_eV": -6.1, "upper_mark_eV": -0.6}, "C 2p": {"electrons_per_atom": 3.0, "centre_eV": -5.18, "lower_mark_eV": -8.4, "upper_mark_eV": -2.5}, "O 2p": {"electrons_per_atom": 4.8, "centre_eV": -3.67, "lower_mark_eV": -7.2, "upper_mark_eV": -1.6}, "S 3p": {"electrons_per_atom": 2.4, "centre_eV": -6.77, "lower_mark_eV": -9.0, "upper_mark_eV": -3.5}, "Cl 3p": {"electrons_per_atom": 5.5, "centre_eV": -2.18, "lower_mark_eV": -4.0, "upper_mark_eV": -0.9}}, "shares_within_0.3_eV_of_the_valence_band_top_percent": {"Pt 5d": 36, "N 2p": 35, "Cl 3p": 18, "C 2p": 5, "H 1s": 4, "the rest": 2}, "shares_within_0.3_eV_of_the_conduction_band_bottom_percent": {"Pt 5d": 41, "Cl 3p": 22, "S 3p": 8, "O 2p": 3, "N 2p": 3, "C 2p": 3, "H 1s": 2, "the rest": 17}, "shares_of_the_highest_filled_state_percent": {"N 2p": 35, "Pt 5d": 32, "Cl 3p": 20, "C 2p": 7, "H 1s": 4, "the rest": 1}, "shares_of_the_lowest_empty_state_percent": {"Pt 5d": 41, "Cl 3p": 22, "S 3p": 7, "N 2p": 3, "H 1s": 3, "O 2p": 3, "C 2p": 2, "the rest": 19}}, "structure": {"cell": {"a": 7.733, "b": 8.203, "c": 9.861, "alpha": 85.83, "beta": 86.23, "gamma": 83.37}, "sites": [["N", "2i", 0.2314, 0.2171, 0.2077], ["N", "2i", 0.2282, 0.0741, 0.4349], ["H", "2i", 0.0254, 0.3973, 0.1649], ["H", "2i", 0.0839, 0.6381, 0.506], ["H", "2i", 0.1239, 0.1084, 0.0507], ["H", "2i", 0.1649, 0.4449, 0.2895], ["H", "2i", 0.1425, 0.3878, 0.9163], ["H", "2i", 0.1688, 0.5603, 0.667], ["H", "2i", 0.2055, 0.6067, 0.0649], ["H", "2i", 0.2603, 0.4718, 0.5136], ["H", "2i", 0.2833, 0.7855, 0.315], ["H", "2i", 0.3184, 0.001, 0.112], ["H", "2i", 0.3457, 0.4561, 0.8673], ["H", "2i", 0.3601, 0.147, 0.8813], ["H", "2i", 0.3984, 0.4842, 0.1128], ["H", "2i", 0.4577, 0.6211, 0.3379], ["H", "2i", 0.4919, 0.2129, 0.0038], ["H", "2i", 0.4996, 0.8319, 0.3462], ["Pt", "2i", 0.2232, 0.9603, 0.617], ["C", "2i", 0.1613, 0.3921, 0.1916], ["C", "2i", 0.1988, 0.5834, 0.5585], ["C", "2i", 0.2267, 0.1415, 0.3272], ["C", "2i", 0.2533, 0.1227, 0.084], ["C", "2i", 0.2666, 0.4801, 0.08], ["C", "2i", 0.2747, 0.3903, 0.9493], ["C", "2i", 0.358, 0.2137, 0.9734], ["C", "2i", 0.4037, 0.7439, 0.3652], ["O", "2i", 0.489, 0.3485, 0.3893], ["S", "2i", 0.3544, 0.7277, 0.544], ["Cl", "2i", 0.0711, 0.1988, 0.7018], ["Cl", "2i", 0.2172, 0.834, 0.832]], "relaxed_in": "r²SCAN+rVV10", "starting_structure": "a measured one from the Crystallography Open Database"}, "ground_state": {"method": "r²SCAN+rVV10", "program": "our DFT code", "energy_above_hull_meV_per_atom": 242, "magnetic_order": "none"}, "run_times": {"this_property": ["Our DFT code, r²SCAN+rVV10 single point with density of states (62 atoms, 36 k-points, 336-point k-mesh for the density of states): 2.1 min on 16 vCPUs (AMD EPYC)."]}}